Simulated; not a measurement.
{"property": "core-level binding energies and their shifts (XPS)", "molecule": "Zr(OtBu)4", "molecule_name": "tetrakis(tert-butoxo)zirconium", "structure_from": "One conformer of a single free molecule, which r²SCAN+rVV10 in our DFT code relaxed from the learned potential OrbMol's. Some such vapours are largely dimers, and some of these compounds may never have been made.", "series": ["Core levels of compounds of Zr, as free molecules, changing the ligands", "Core levels of the compounds M(OtBu)4, as free molecules, changing the central atom M"], "definition": "A binding energy is the energy that takes one electron out of that atom's core shell, with the other electrons relaxed and the nuclei held, as in the main line of an X-ray photoelectron spectrum (XPS). It counts from the vacuum level. A shift is this line less the other, so that a positive one is a higher binding energy. Its initial-state part is the change in the depth of the shell's Kohn–Sham level without a hole, and its final-state part is the rest, which is negative where the hole is better screened. Satellites, multiplets and vibrations are left out.", "method": "Plane-wave PAW DFT in VASP 6.6.1, in r²SCAN, HSE06, RPBE and PBEsol, all on that one structure, with a cutoff of 450 eV, real-space projectors, Gaussian smearing of 0.05 eV and a cube 20 Å wide, with the Coulomb kernel cut off. The PAW files are Zr_sv, C, O and H. Each energy is the difference of two self-consistent total energies, with and without the hole (ΔSCF). The hole is spherical and has no spin, and the rest of the core is frozen. The runs have no spin. The electron leaves the molecule. With a hole the bands' fillings are held, with few or no empty bands, so VASP's warnings of too few bands and of their order are expected. The energy is minimised until a step gains under 3 meV, or for at most 40 steps (twice, if those still gain over 30), in PBEsol from the ground state's orbitals, and then in each other functional from the last one's. That aims at the state which grows out of the ground state, though where the hole pulls an empty level down, electrons can drift into it. Charges are Bader's, from critic2, and count the hole's own. They're only a rough guide to a shift, since a hole makes its atom's basin swell, and the border between two atoms of one element moves easily.", "scale": "The calculation gives only differences, so each functional is made to match one measured line of each element, which no shift depends on: Zr 3d5/2 at 178.8 eV from the Fermi level in zirconium (as given by the X-Ray Data Booklet), with HSE06 made to match r²SCAN on ZrCl4 gas instead; C 1s at 290.84 eV in CH4 gas (as given by Wang and Chong, 2025); O 1s at 539.9 eV in H2O gas (as given by Ozaki et al., 2016). ", "known_errors": "Our lab check was on free molecules. r²SCAN missed 90 measured shifts between two gases or two atoms of one by 0.14 eV on average, or 7% of their mean size (HSE06 by 0.16 eV, RPBE by 0.21 eV and PBEsol by 0.17 eV), and by 0.8 at most, and had the right sign in 86 of the 86 of 0.2 eV or more. That met our own marks. It didn't cover all of this molecule's elements. A transition metal's own line in a compound is less sure: r²SCAN missed 6 measured shifts of Ti, Cr, Fe and Co between gases by 0.45 eV on average, or 18% (HSE06 by 0.30 eV). The scale of Zr is set in a metallic crystal, and carries over to other materials less well. On such scales r²SCAN's binding energies of gases were off from measurements by -0.1 to +0.1 eV for Sn, -1.2 to -0.3 eV for Ti, -1.1 to -0.3 eV for Cr, +0.3 to +0.4 eV for Fe and +0.2 to +0.9 eV for Co (at most 0.3%), and no other element was tested. A distance between such a line and another element's has that error too, and shifts between like compounds should be surer. On the molecules by which we chose the PAW files, r²SCAN's shifts differed on average from those of all-electron PySCF, whose whole core relaxes, by 0.05 eV for Zr (2%; 4 molecules; 0.05 eV in the final-state part alone), 0.05 eV for C (1%; 10 molecules; 0.03 eV in the final-state part alone) and 0.03 eV for O (2%; 8 molecules; 0.05 eV in the final-state part alone). A line also depends on its structure: bonds 0.02 Å shorter moved one molecule's Hf 4f by 0.22 eV.", "lines": [{"line": "Zr 3d5/2", "atom": "Zr1", "which_is": "Zr bonded to 4 O", "atoms_like_it_with_itself": 1, "bond_lengths_ang": {"O": [1.93, 1.93, 1.94, 1.94]}, "binding_energy_eV": {"r²SCAN": 186.44, "HSE06": 186.5, "RPBE": 186.15, "PBEsol": 186.13}, "shifts": [{"from": "free ZrCl4's Zr bonded to 4 Cl", "eV": {"r²SCAN": -2.91, "HSE06": -2.85, "RPBE": -2.84, "PBEsol": -2.83}, "initial-state_part_in_r²SCAN_eV": -2.92, "final-state_part_in_r²SCAN_eV": 0.01}], "in_r²SCAN": {"bader_charge_without_and_with_the_hole_e": [2.6, 2.64]}}, {"line": "C 1s", "atom": "C2", "which_is": "C bonded to 3 H and C", "atoms_like_it_with_itself": 12, "bond_lengths_ang": {"H": [1.09, 1.09, 1.09], "C": [1.53]}, "binding_energy_eV": {"r²SCAN": 290.01, "HSE06": 290.04, "RPBE": 289.97, "PBEsol": 290.04}, "shifts": [{"from": "free CH4's C bonded to 4 H", "eV": {"r²SCAN": -0.83, "HSE06": -0.8, "RPBE": -0.87, "PBEsol": -0.8}, "initial-state_part_in_r²SCAN_eV": 0.07, "final-state_part_in_r²SCAN_eV": -0.9}], "in_r²SCAN": {"bader_charge_without_and_with_the_hole_e": [0.08, -1.09]}}, {"line": "C 1s", "atom": "C3", "which_is": "C bonded to O and 3 C", "atoms_like_it_with_itself": 4, "bond_lengths_ang": {"O": [1.41], "C": [1.53, 1.53, 1.53]}, "binding_energy_eV": {"r²SCAN": 291.7, "HSE06": 291.8, "RPBE": 291.6, "PBEsol": 291.79}, "shifts": [{"from": "free CH4's C bonded to 4 H", "eV": {"r²SCAN": 0.86, "HSE06": 0.96, "RPBE": 0.76, "PBEsol": 0.95}, "initial-state_part_in_r²SCAN_eV": 2.13, "final-state_part_in_r²SCAN_eV": -1.27}], "in_r²SCAN": {"bader_charge_without_and_with_the_hole_e": [0.61, -0.51]}}, {"line": "O 1s", "atom": "O4", "which_is": "O bonded to C and Zr", "atoms_like_it_with_itself": 4, "bond_lengths_ang": {"C": [1.41], "Zr": [1.94]}, "binding_energy_eV": {"r²SCAN": 536.1, "HSE06": 536.09, "RPBE": 535.96, "PBEsol": 536.22}, "shifts": [{"from": "free H2O's O bonded to 2 H", "eV": {"r²SCAN": -3.8, "HSE06": -3.81, "RPBE": -3.94, "PBEsol": -3.68}, "initial-state_part_in_r²SCAN_eV": -0.98, "final-state_part_in_r²SCAN_eV": -2.82}], "in_r²SCAN": {"bader_charge_without_and_with_the_hole_e": [-1.26, -0.73]}}], "agreement_of_the_functionals": {"shifts_whose_sign_they_agree_on": 4, "shifts_whose_sign_they_disagree_on": 0, "their_mean_span": "0.15 eV, or 7% of the shifts' mean size"}, "structure": {"about": "In Å. The atoms with lines are numbered.", "atoms": ["Zr1 0.00 0.00 0.00", "C2 -0.92 -2.09 -3.39", "C3 -0.51 -2.61 -2.02", "O4 -0.96 -0.22 1.67", "C -0.64 0.00 4.01", "C -1.64 -0.27 2.90", "C -2.73 0.80 2.88", "C -2.26 -1.66 3.05", "H -1.12 -0.03 4.99", "H -0.19 0.99 3.88", "H 0.16 -0.74 3.99", "H -3.29 0.81 3.82", "H -3.43 0.61 2.06", "H -2.28 1.79 2.73", "H -2.94 -1.85 2.23", "H -2.81 -1.74 3.99", "H -1.47 -2.41 3.04", "C -1.89 3.60 -0.60", "C -1.01 2.78 -1.55", "C -1.81 2.35 -2.78", "C 0.22 3.58 -1.96", "O -0.59 1.62 -0.87", "H -2.25 4.51 -1.08", "H -2.75 3.00 -0.28", "H -1.32 3.88 0.28", "H -1.18 1.73 -3.43", "H -2.16 3.21 -3.35", "H -2.67 1.76 -2.47", "H 0.80 3.85 -1.08", "H 0.85 2.98 -2.62", "H -0.05 4.49 -2.49", "C -1.60 -3.51 -1.44", "C 0.82 -3.36 -2.11", "O -0.34 -1.51 -1.16", "H -2.53 -2.96 -1.36", "H -1.76 -4.39 -2.07", "H -1.31 -3.85 -0.44", "H -1.85 -1.52 -3.31", "H -0.15 -1.43 -3.79", "H -1.07 -2.91 -4.10", "H 0.74 -4.22 -2.77", "H 1.60 -2.69 -2.49", "H 1.12 -3.71 -1.12", "C 4.03 -0.65 -0.36", "C 3.28 0.27 0.59", "C 3.65 1.73 0.34", "C 3.56 -0.11 2.04", "O 1.90 0.12 0.36", "H 5.11 -0.58 -0.21", "H 3.72 -1.69 -0.20", "H 3.80 -0.39 -1.40", "H 3.09 2.38 1.01", "H 4.72 1.89 0.50", "H 3.41 2.00 -0.69", "H 2.99 0.53 2.72", "H 4.62 -0.01 2.28", "H 3.26 -1.15 2.22"]}, "run_times": ["the ground state of a molecule in VASP, in PBEsol and then RPBE and then r²SCAN and then HSE06 (57 atoms): 787 s on 16 vCPUs (AMD EPYC).", "a core hole of a molecule in VASP, in PBEsol and then RPBE and then r²SCAN and then HSE06, 4 runs (57 atoms): 584 to 870 s each on 16 vCPUs (AMD EPYC)."]}